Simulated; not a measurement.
{"property": "capture of carriers at a defect's level", "host": "α-quartz SiO₂", "formula": "SiO2", "space_group": "P3_221", "defect": "Zr on a site of Si next to an interstitial F", "symbol": "Zr_Si–F_i", "level": "(0/-1)", "series": ["Capture at the levels of Zr_Si–F_i in α-quartz SiO₂", "Capture at the (0/-1) level of Zr_Si in α-quartz SiO₂, alone and with a neighbouring defect", "Capture at the (0/-1) level of F_i in α-quartz SiO₂, alone and with a neighbouring defect"], "method": "Every value is calculated by DFT, and not measured, in our plane-wave PAW DFT code. Each is under its method's name: the screened hybrid HSE06; DD-r²SCAN, which is r²SCAN with a share of 1/ε∞ = 0.417 of unscreened exact exchange; the middle-range hybrid HISS; or plain r²SCAN, whose gap is too narrow. The cell has 144 sites, on r²SCAN's lattice, with one mean-value k-point and smooth cutoffs centred on 510 eV (HSE06 and HISS) and 570 eV (DD-r²SCAN and r²SCAN). Each charge's start came from a search of many sites, shapes and spins in r²SCAN and HSE06, on an earlier build. HSE06 relaxed those starts. To find two states that a downhill path joins, one charge's structure is then given the other charge and relaxed. Each method relaxed both states at those spins, and followed each along the line through the minima, with closed shells kept unpolarised. Lower electronic states were searched for at both minima's structures, and not at the other points. The points take a looser SCF tolerance than the default, which moved a test's energy by under 0.2 meV. Where the carrier leaves its orbital on the defect, the difference of the two curves is extended as a straight line. Levels have Kumagai and Oba's correction (Phys. Rev. B 89, 195205), and count from that method's own band edges. The ions beyond the cell are added, as a second vibration that a point charge displaces, to the relaxation energies, Huang–Rhys factors, light, barriers and cross-sections. Cross-sections follow Alkauskas, Yan and Van de Walle (Phys. Rev. B 90, 075202), on each method's anharmonic curves. All take HSE06's electron–phonon coupling with the bands within 26 meV of the edge, uncorrected for the cell's charge, and a point charge's Sommerfeld factor at HSE06's harmonic mean mass. That analysis is by our own code. There is no spin–orbit coupling, dispersion term, vibrational entropy or narrowing of the gap by vibrations.", "lab_check": {"result": "This kind missed most of the marks that were set before it was compared with measurements. Only its levels passed. The figures are HSE06's, mostly for Si, Ge and GaN, and no gate oxide or silicon nitride was checked.", "levels": "Passed in HSE06 and DD-r²SCAN, and missed in the other two. 55 of 57 were found, and missed by 0.13 eV on average (10% of the gap), and by up to 0.67. DD-r²SCAN's missed by 0.13, HISS's by 0.18 and r²SCAN's by 0.28. Differences within a host missed by 0.14 eV, which is 90% of their mean size, though those over 0.2 eV had the right sign in 93% of pairs. The only three in oxides (Ga₂O₃ and ZnO) were all about 0.4 eV too shallow (34 to 71% of their depth). HSE06's gaps of GaN and AlN are 8% too narrow, and the other hybrids' 5 to 16% too wide. Oxides' gaps may be further off.", "relaxation_energies": "Missed. 20 were too large by 0.17 eV on average (53% of the measured mean), as an offset and not a factor, and the other hybrids' were larger still. In GaN about 0.07 eV of that comes from how the measured ones are defined. Changes within a host were good to 28%, and those over 0.1 eV had the right sign in 96% of pairs. Ten phonon energies were 37% too low, largely as they leave out the ions beyond the cell.", "light": "Missed. All 16 energies were too low, by 0.45 eV on average (17%; DD-r²SCAN's missed by 12% and HISS's by 11%) and by up to 1.3 in ZnO, though changes over 0.2 eV within a host all had the right sign. Ten widths in GaN were within 11% on average, but their order was unreliable.", "cross_sections": "Missed badly. 30 of 44 got a value. The 16 that release under three times their relaxation energy were off by a median factor of 10, and by up to 10⁵. The other 14 were off by a median factor of about 6,000, and by up to 10¹⁰ or more, nearly all too low, as were all 7 at attractive centres.", "barriers": "Missed. The cross-sections' own had a value for only 11, which missed by 0.02 eV on average, or as much as their size. Of the 16 classical barriers on the curves, 8 were under 0.1 eV, and the rest were 0.12 to 2.3 eV. So a high barrier or a small cross-section here doesn't show that the real capture is slow."}, "known_error": "A random sample, of 69 levels of 25 defects, was repeated in HSE06 in a cell about twice as large, at one k-point. In gaps over 2 eV the levels moved by 0.3% of the gap on average, the relaxation energies by 1.5% of their mean and the barriers by 5% of theirs. In narrower gaps those were 1.3%, 7% and 27%, the last mostly in a few cases. Cross-sections typically moved under twofold, but at worst by over 10⁵ (in Ge). By the later, fuller set of those repeats, about one in nine distances between the minima, and one in seven Huang–Rhys factors, moved by 10% or more. Searching 26 crossings in all coordinates changed their barriers by about 20% of their mean, and lowered 5 by over 0.1 eV. In a small cell, VASP's HSE06 repeated 172 sums of the two relaxation energies to 0.3% of their mean in the wider gaps, and to 0.5% in the narrower. In one more it ended in another electronic state, and was 55% higher. A barrier that rests on an extended curve is rough. Searching 61 defects again, with three times the random moves, found a lower state at 7 of their 183 stable charges (4%).", "definitions": "Q is the mass-weighted distance along the straight line from the higher charge's minimum (x = 0) to the lower's (x = 1). A charge's relaxation energy is its energy at the other's structure above its own minimum. Its phonon energy is from the cell's curvature along Q about that minimum, and its Huang–Rhys factor counts the phonons in its relaxation. A barrier on the curves is the least classical energy at which the two states meet, with the carrier at its band's edge. Tunnelling or a crossing off the line can make a real activation energy far lower, and a repulsive centre's field adds to it. Marcus's is (released − λ)²/4λ, for the mean relaxation energy λ, where the two are within twofold. A capture is inverted if it releases more than the final charge's relaxation energy. Light's energies are vertical ones, between the level and that band's edge. They're given where they lie in the gap and both charges keep the carrier on the defect, and don't show that it glows. A width is at half height, for a Gaussian. It takes one vibration along the line for all those in the cell, and so is narrower than they would give wherever soft and stiff ones both take part. A cross-section is for direct capture by many phonons alone, into one final structure, and is the coefficient over √(3kT/m), with the density-of-states mass. It leaves out capture through excited or hydrogen-like states, other vibrations, Auger capture and light, so a real one can be far larger. The carrier is taken to be in its band, though many oxides trap holes by themselves. A host's atom between the sites, with an empty site beside it, has sometimes just swung aside by about 1 Å, with its bonds whole. A small v is a vacancy.", "notes_with_values_in_HSE06_unless_they_name_another_method": ["Some of these results are doubtful; see the notes after them."], "band_gap_eV": {"HSE06": 7.82, "DD-r²SCAN": 10.58, "HISS": 8.97, "r²SCAN": 6.61}, "level_above_valence_band_eV": {"HSE06": 1.9, "DD-r²SCAN": 3.56, "HISS": 2.43, "r²SCAN": 1.15}, "distance_between_the_minima_u½Å": {"HSE06": 4.03, "DD-r²SCAN": 4.12, "HISS": 4.16, "r²SCAN": 3.9}, "longest_move_of_an_atom_Å": {"HSE06": 0.54, "DD-r²SCAN": 0.54, "HISS": 0.56, "r²SCAN": 0.5}, "part_of_each_relaxation_energy_from_ions_beyond_the_cell_eV": 0.33, "states": [{"charge": 0, "net_spin_μB": 1, "structure_in_HSE06": "One Zr lies on a 4-fold site of Si, with 4 O at 1.92 to 2.12 Å and 1 F at 2.05 Å. One F lies between the sites, with 4 O at 2.03 to 2.64 Å and 1 Zr at 2.05 Å. Those two atoms are 2.05 Å apart.", "relaxation_is_a_rough_one_from_an_extended_curve_in": "r²SCAN", "relaxation_energy_eV": {"HSE06": 1.43, "DD-r²SCAN": 1.9, "HISS": 1.79, "r²SCAN": 1.21}, "phonon_energy_meV": {"HSE06": 31, "DD-r²SCAN": 30, "HISS": 30, "r²SCAN": 29}, "Huang_Rhys_factor": {"HSE06": 38.0, "DD-r²SCAN": 56.0, "HISS": 51.0, "r²SCAN": 33.0}}, {"charge": -1, "net_spin_μB": 0, "structure_in_HSE06": "One Zr lies 0.31 Å from a 4-fold site of Si, with 4 O at 1.96 to 2.01 Å and 1 F at 2.00 Å. One F lies between the sites, with 1 Zr at 2.00 Å, 9 O at 2.49 to 3.09 Å and 2 Si at 2.64 to 2.71 Å. Those two atoms are 2.00 Å apart. Only an atom's twelve nearest neighbours are counted, and others may be as near as the last.", "relaxation_energy_eV": {"HSE06": 2.18, "DD-r²SCAN": 2.2, "HISS": 2.22, "r²SCAN": 1.97}, "phonon_energy_meV": {"HSE06": 29, "DD-r²SCAN": 31, "HISS": 30, "r²SCAN": 28}, "Huang_Rhys_factor": {"HSE06": 66.0, "DD-r²SCAN": 63.0, "HISS": 65.0, "r²SCAN": 61.0}}], "electron_capture": {"reaction": "Zr_Si–F_i(0) + e⁻ → Zr_Si–F_i(-1)", "centre": "neutral", "energy_released_eV": {"HSE06": 5.92, "DD-r²SCAN": 7.03, "HISS": 6.54, "r²SCAN": 5.46}, "Marcus's_barrier_eV": {"HSE06": 2.36, "DD-r²SCAN": "over 2.5", "HISS": "over 2.5", "r²SCAN": 2.36}, "emitted_light_eV": {"HSE06": 3.75, "DD-r²SCAN": 4.82, "HISS": 4.33, "r²SCAN": 3.49}, "its_width_at_0_K_eV": {"HSE06": 0.78, "DD-r²SCAN": 0.75, "HISS": 0.76, "r²SCAN": 0.76}, "absorbed_light_that_frees_the_carrier_eV": {"HSE06": 7.35, "DD-r²SCAN": 8.92, "HISS": 8.33}, "doubts_on_the_cross_section": "The coupling along the line is very weak, as it is where symmetry forbids it, so other vibrations, or a band just past the edge, may carry the capture.", "direct_multiphonon_cross_section_at_300_K_cm²": {"HSE06": "under 1e-24", "DD-r²SCAN": "under 1e-24", "HISS": "under 1e-24", "r²SCAN": "under 1e-24"}, "in_HSE06": {"coupling_eV_per_u½Å": 0.0015, "coupling_taken_at": "Zr_Si–F_i(0)", "Sommerfeld_factor_at_300_K": 1.0}}, "hole_capture": {"reaction": "Zr_Si–F_i(-1) + h⁺ → Zr_Si–F_i(0)", "centre": "attractive", "energy_released_eV": {"HSE06": 1.9, "DD-r²SCAN": 3.56, "HISS": 2.43, "r²SCAN": 1.15}, "barrier_rests_on_an_extended_curve_in": "HSE06, DD-r²SCAN, HISS and r²SCAN", "barrier_on_the_curves_eV": {"HSE06": 0.03, "r²SCAN": 0.0}, "Marcus's_barrier_eV": {"HSE06": 0.0, "DD-r²SCAN": 0.28, "HISS": 0.02, "r²SCAN": 0.03}, "emitted_light_eV": {"HSE06": 0.47, "DD-r²SCAN": 1.66, "HISS": 0.64}, "its_width_at_0_K_eV": {"DD-r²SCAN": 0.65}, "absorbed_light_that_frees_the_carrier_eV": {"HSE06": 4.07, "DD-r²SCAN": 5.76, "HISS": 4.65, "r²SCAN": 3.11}, "doubts_on_the_cross_section": "A value over 1.0e-14 cm² passes what s-wave scattering allows at 300 K, so it only shows that the capture is very fast.", "direct_multiphonon_cross_section_at_300_K_cm²": {"HSE06": 8.4e-13, "DD-r²SCAN": 7.2e-17, "HISS": 2e-13, "r²SCAN": 1.6e-12}, "its_range_among_the_hybrids_in_decades": 4.1, "in_HSE06": {"coupling_eV_per_u½Å": 0.02, "coupling_taken_at": "Zr_Si–F_i(0)", "Sommerfeld_factor_at_300_K": 63.0, "coefficient_at_300_K_cm³_per_s": 4.8e-06, "cross_section_cm²": {"150 K": 1.5e-12, "450 K": 6.1e-13}, "its_activation_energy_near_300_K_eV": -0.02}}, "agreement_between_methods": {"the_level_lies": {"in the gap's lower half": "HSE06, DD-r²SCAN, HISS and r²SCAN"}, "the_lower_barrier_on_the_curves_is": {"the hole's": "HSE06, DD-r²SCAN, HISS and r²SCAN"}, "the_electron's_capture_is": {"inverted": "HSE06, DD-r²SCAN, HISS and r²SCAN"}, "the_hole's_capture_is": {"inverted": "HSE06, DD-r²SCAN and HISS", "not inverted": "r²SCAN"}, "range_of_λ_among_the_hybrids_as_percent_of_its_mean": 13}, "atoms_in_HSE06": {"orbital_that_takes_the_carrier": "By Löwdin's projections at x = 0.4 and one k-point, which can make like atoms differ, it has 66% on O4 (mostly p) and 20% on F1 (mostly p), and 0% on the half of the atoms that is furthest from the defect.", "bonds_and_near_distances_that_change_most_Å_from_0_to_-1": ["F1–O4 2.03 → 2.55", "O4–Zr1 2.116 → 1.977", "O4–Si1 1.665 → 1.576", "O3–Zr1 1.941 → 2.008", "O2–Zr1 1.930 → 1.989", "Zr1–F1 2.046 → 1.996", "O1–Zr1 1.924 → 1.961"], "columns": "atom | place at x = 0, in Å from the defect's middle | move to x = 1, in Å | moments at x = 0 and 1, in μB | Bader charges likewise", "nearest_atoms": ["Zr1 | -0.01 0.09 -1.02 | 0.06 -0.05 0.16 | 0.00 0.00 | 2.74 2.76", "F1 | 0.01 -0.09 1.02 | -0.54 0.04 0.03 | 0.26 0.00 | -0.62 -0.79", "O1 | -1.04 -1.34 -1.78 | 0.03 -0.03 0.07 | 0.00 0.00 | -1.49 -1.52", "O2 | -0.99 1.69 -0.56 | 0.14 0.11 -0.08 | 0.00 0.00 | -1.49 -1.53", "O3 | 1.19 0.66 -2.43 | -0.08 -0.01 -0.02 | 0.00 0.00 | -1.50 -1.54", "O4 | 1.66 -0.70 0.00 | 0.04 0.02 -0.05 | 0.67 0.00 | -0.99 -1.52", "O5 | -1.78 -1.94 1.35 | -0.04 -0.22 0.05 | 0.00 0.00 | -1.68 -1.68", "Si1 | 1.86 -2.17 0.76 | 0.01 0.12 -0.05 | 0.03 0.00 | 3.34 3.34"]}, "curves_in_HSE06": {"columns": "x | Q in u½Å | the cell's energy in eV above its own minimum, of Zr_Si–F_i(0) | of Zr_Si–F_i(-1). Brackets mark a point that the curve leaves out, as one charge's electrons are changing their state there or before it, and a dash one that wasn't obtained.", "points": ["-0.97 | -3.91 | 2.639 | (9.380)", "-0.75 | -3.02 | 1.436 | 6.995", "-0.52 | -2.10 | 0.634 | 4.932", "-0.29 | -1.16 | 0.176 | 3.298", "0.00 | 0.00 | 0.000 | 1.844", "0.20 | 0.81 | 0.070 | 1.131", "0.40 | 1.61 | 0.259 | 0.615", "0.60 | 2.42 | 0.531 | 0.266", "0.80 | 3.22 | 0.839 | 0.065", "1.00 | 4.03 | (1.093) | 0.000", "1.61 | 6.47 | – | 0.606", "1.92 | 7.71 | – | 1.411", "2.23 | 8.98 | – | 2.610"]}, "host_crystal": {"primitive_cell_Å": ["4.9192 0.0000 0.0000", "-2.4596 4.2602 0.0000", "0.0000 0.0000 5.4160"], "supercell_matrix": [[-2, 1, 0], [-2, -3, 0], [2, 1, 2]], "nearest_image_Å": 13, "means_over_directions_in_r²SCAN": {"optical_permittivity": 2.4, "static_permittivity": 4.5, "mean_longitudinal_optical_phonon_meV": 124}, "masses_of_one_band_and_valley_in_HSE06": {"electron": {"density_of_states": 0.49, "harmonic_mean": 0.49}, "hole": {"density_of_states": 4.2, "harmonic_mean": 3.0}}}, "notes_on_the_results": {"notes_with_values_in_HSE06_unless_they_name_another_method": ["This Zr_Si–F_i(0) lies 0.05 eV above the lowest that was found at that charge. The level between the two charges' lowest states is at 1.95 eV from the valence band's edge.", "In HSE06 the carrier changes its orbital on the defect between the minima. The curves keep to one orbital, so barriers beyond that change are less sure.", "A level that involves a strongly relaxed state can depend on the cell. "]}, "run_times": ["HSE06 relaxation and search for lower electronic states in our DFT code, 3 runs (145 atoms): 18 to 28 s each on one H100.", "HSE06 in our DFT code: both charges' relaxations, the points of both curves, and the searches for lower electronic states (145 atoms): 150 s on one H100.", "HSE06 relaxation of the perfect supercell, and band edges in the primitive cell, in our DFT code (144 atoms): 15 s on one H200.", "HSE06 electron–phonon couplings with the band edges in our DFT code (145 atoms): 113 s on one H100.", "DD-r²SCAN in our DFT code: both charges' relaxations, the points of both curves, and the searches for lower electronic states (145 atoms): 240 s on one H100.", "DD-r²SCAN relaxation of the perfect supercell, and band edges in the primitive cell, in our DFT code (144 atoms): 16 s on one H200.", "HISS in our DFT code: both charges' relaxations, the points of both curves, and the searches for lower electronic states (145 atoms): 213 s on one H100.", "HISS relaxation of the perfect supercell, and band edges in the primitive cell, in our DFT code (144 atoms): 24 s on one H200.", "r²SCAN in our DFT code: both charges' relaxations, the points of both curves, and the searches for lower electronic states (145 atoms): 796 s on 32 vCPUs (Intel Xeon 6975P-C).", "r²SCAN relaxation of the perfect supercell, and band edges in the primitive cell, in our DFT code (144 atoms): 10 s on 32 vCPUs (AMD EPYC)."]}